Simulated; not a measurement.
{"formula": "Ni2PtS6", "space_group": "C2/m", "property": "band gap under pressure", "method": {"name": "r²SCAN+rVV10, from cells of slightly less and more volume with the shape and atoms relaxed, at 0 K", "program": "dft", "known_error": "In our tests of r²SCAN on nine mostly stiff crystals without moments, the gap's dE/d ln V was on average 1.0 eV from the measured one and its dE/dP 7 meV per GPa, though a soft crystal's error per GPa can be many times that."}, "notes": ["Its molecules, chains or layers are only weakly bound to one another, so the modulus, and any slope per GPa, is rough.", "The slopes leave out spin–orbit coupling, which can change them."], "caution": "The crystal's structure or ground state is in some doubt; see the notes after the results.", "structure": {"cell": {"a": 11.087, "b": 3.383, "c": 9.53, "beta": 114.74}, "sites": [["Ni", "4i", 0.3306, 0, 0.662], ["Pt", "2a", 0, 0, 0], ["S", "4i", 0.019, 0, 0.2577], ["S", "4i", 0.3168, 0, 0.421], ["S", "4i", 0.3366, 0, 0.903]], "relaxed_in": "r²SCAN+rVV10", "starting_structure": "a calculated one from the Alexandria database"}, "values": {"gap_slope_with_pressure_meV_per_GPa": -174, "gap_slope_with_log_volume_eV": 5.63, "least_direct_gap_slope_with_log_volume_eV": 2.89, "hydrostatic_bulk_modulus_GPa": 32.4}, "ground_state": {"method": "r²SCAN+rVV10", "program": "dft", "energy_above_hull_meV_per_atom": 97, "band_gap_eV": 0.13, "band_gap_with_spin_orbit_eV": 0.14, "magnetic_order": "none"}, "notes_on_the_results": {"notes": ["With 1% less and more volume (steps of 0.01 in ln V), and the shape and atoms relaxed, the pressure changes by +0.35 and −0.30 GPa, which is a bulk modulus of 32.4 GPa. Each 1% of volume changes a by 0.82%, b by 0.09% and c by 0.31%, and the angles too.", "The r²SCAN+rVV10 gap changes by −56 meV when squeezed and by +56 meV when stretched, so dE/d ln V is 5.63 eV and dE/dP is −173.5 meV per GPa.", "The least direct gap changes by −29 meV when squeezed and by +29 meV when stretched, so its dE/d ln V is 2.89 eV and its dE/dP is −89.3 meV per GPa.", "The remaining notes are on the crystal's structure and ground state.", "In r²SCAN+rVV10, a gap as narrow as this crystal's is often half the real one, or less."]}, "run_times": {"this_property": ["r²SCAN+rVV10 relaxation in a fixed cell, 9 runs (9 atoms, 288 k-points): from 7 s (1 step) to 15 s (4 steps) on 16 vCPUs (AMD EPYC), summing to 1.7 min.", "r²SCAN+rVV10 single point with band energies, 3 runs (9 atoms): from 8 s (144 k-points, bands at 237 k-points) to 13 s (288 k-points, bands at 425 k-points) on 16 vCPUs (AMD EPYC), summing to 30 s.", "Together these used 35 vCPU-minutes."]}}